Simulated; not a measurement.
{"formula": "CsLi2SbS4", "space_group": "I-42m", "property": "orbital make-up of the electronic states", "method": {"name": "r²SCAN+rVV10, with Löwdin's projections of the states", "program": "our DFT code", "known_error": "In our tests on 61 crystals, our DFT code and VASP agreed within 0.05 eV on a centre and 1 point on a share nine times in ten, but another choice of orbitals often changes a share by 10 to 60% of itself, and typically moves a centre by 0.1 eV, or by 0.3 for an early metal's d and 0.7 for a metal's p."}, "notes": ["Our DFT code projects the states on free atoms' orbitals, made orthogonal by Löwdin's method, and our own script averages over energy, so counts and shares are approximate.", "A shell's centre is the mean energy of the middle 80% of its filled states, over all its element's atoms, and its marks are the means around their 10% and 90% points. Its count includes its share of the bonds, so a formally empty shell has one too.", "Energies are from the valence-band top, and states are counted down to −17 eV. A shell may have gaps between its marks, so its centre is a mean and needn't be a level. Weight in a distant band can pull a mark far out, and the centre too.", "The shares of the highest filled and the lowest empty state are means over any states that are degenerate with them. Those within 0.3 eV can differ, since a flatter band nearby can outweigh that state.", "The rest of the states lies in shells that aren't named, such as most elements' outer s, or in no orbital, as between the atoms. Most metals' empty p shells aren't projected on, so their neighbours' counts and shares take in part of that weight.", "The empty d shell of Cs isn't projected on, so the other atoms' shares take in part of that weight.", "These states are calculated without spin–orbit coupling, which would split Cs 5p and Sb 5p.", "The remaining notes are on the crystal's structure and ground state.", "The gap in r²SCAN+rVV10 is typically 20 to 30% too narrow, by our tests."], "values": {"filled_shells": {"Cs 5p": {"electrons_per_atom": 6.0, "centre_eV": -6.47, "lower_mark_eV": -6.9, "upper_mark_eV": -5.4}, "Sb 5s": {"electrons_per_atom": 1.3, "centre_eV": -10.23, "lower_mark_eV": -13.4, "upper_mark_eV": -6.7}, "Sb 5p": {"electrons_per_atom": 2.5, "centre_eV": null, "lower_mark_eV": null, "upper_mark_eV": -2.9}, "S 3p": {"electrons_per_atom": 4.9, "centre_eV": -1.34, "lower_mark_eV": -4.1, "upper_mark_eV": -0.2}}, "shares_within_0.3_eV_of_the_valence_band_top_percent": {"S 3p": 95, "the rest": 4}, "shares_within_0.3_eV_of_the_conduction_band_bottom_percent": {"S 3p": 59, "Sb 5s": 27, "the rest": 13}, "shares_of_the_highest_filled_state_percent": {"S 3p": 94, "the rest": 6}, "shares_of_the_lowest_empty_state_percent": {"S 3p": 57, "Sb 5s": 26, "the rest": 17}}, "structure": {"cell": {"a": 6.896, "c": 8.846}, "sites": [["Cs", "2a", 0, 0, 0], ["Li", "4d", 0, 0.5, 0.25], ["Sb", "2b", 0, 0, 0.5], ["S", "8i", 0.1929, 0.1929, 0.3419]], "relaxed_in": "r²SCAN+rVV10", "starting_structure": "a calculated one from the Alexandria database"}, "ground_state": {"method": "r²SCAN+rVV10", "program": "our DFT code", "energy_above_hull_meV_per_atom": 50, "magnetic_order": "none"}, "notes_on_the_results": {"notes": ["Part of Sb 5p lies far down, among the s bands, which pull its lower mark down to −11.6 eV, and can pull its centre too, which comes out at −5.43 eV, so neither is given as a value.", "The highest energy at which Cs 5p holds most of the states is −6.08 eV, and the next band begins 2.20 eV above that."]}, "run_times": {"this_property": ["Our DFT code, r²SCAN+rVV10 single point with density of states (8 atoms, 5×5×5 k-mesh, 12×12×12 k-mesh for the density of states): 20 s on 16 vCPUs (Intel Xeon)."]}}